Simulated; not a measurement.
{"formula": "LaRh3", "space_group": "R-3m", "property": "surface energy and work function", "of": {"face": "(1 0 -1 1)", "terminations": ["La, with Rh at 0.37 Å beneath it as cut", "Rh, with La at 0.25 Å beneath it as cut"]}, "method": {"name": "r²SCAN on a slab", "program": "dft", "known_error": "In our r²SCAN tests, work functions were 0.2 eV too low on average and up to 0.7 (37 faces of 16 crystals), and five elements' mean surface energies within 21% of measurement; compounds' are untested."}, "notes": ["The surface stress is rough: in our test on one face of a metal, it went from 0.8 to 1.9 N/m with the mesh and the thickness.", "The slab's two sides differ, so its energy and stress are their means, and any pair of numbers is in the order of the terminations.", "The slab is bare and stoichiometric. A learned potential (PET-OMat) chose its cut and starting positions, from which r²SCAN relaxed it, with its middle held. A reconstruction may have been missed, and no other thickness was tried."], "structure": {"cell": {"a": 5.318, "c": 26.576}, "sites": [["La", "3a", 0, 0, 0], ["La", "6c", 0, 0, 0.1382], ["Rh", "3b", 0, 0, 0.5], ["Rh", "6c", 0, 0, 0.3324], ["Rh", "18h", 0.1674, 0.8326, 0.2525]], "relaxed_in": "r²SCAN", "starting_structure": "a measured one from the Crystallography Open Database", "slab": {"atoms": 36, "thickness_A": 13.6, "surface_cell": {"a": 5.32, "b": 9.38, "gamma": 106.5}}}, "values": {"mean_surface_energy_J_per_m2": 1.67, "work_function_eV": [2.59, 3.23], "mean_tensile_surface_stress_averaged_over_directions_N_per_m": 2.5, "outer_atoms_move_out_from_slab_middle_A": [{"La": -0.39}, {"Rh": -0.15}]}, "ground_state": {"method": "r²SCAN", "program": "dft", "energy_above_hull_meV_per_atom": 0, "magnetic_order": "none"}, "notes_on_the_results": {"notes": ["The cut breaks 35.6 La–Rh (3.07 to 3.42 Å), 14.6 Rh–Rh (2.62 to 3.07 Å) and 6.3 La–La (3.42 to 3.67 Å) bonds per nm², for the two new faces together.", "Another cut of this face gives 1.65 J/m²."]}, "run_times": {"this_property": ["The learned potential PET-OMat, first guess at the structure, which DFT may not use (12 atoms): 10 s on 4 vCPUs (Intel Xeon).", "The learned potential PET-OMat, screening and relaxations of candidate slabs, 3 runs (at most 112 atoms): from 64 s (1 face) to 4.2 min (12 faces) on 16 vCPUs, summing to 6.5 min.", "r²SCAN relaxation in a fixed cell, 5 runs (cell with vacuum): from 43 s (24 atoms, 49 k-points, 4 steps) to 5.2 min (48 atoms, 28 k-points, 9 steps) on 16 vCPUs (Intel Xeon), summing to 12 min.", "r²SCAN single point, 10 runs: from 39 s (24 atoms, 121 k-points, cell with vacuum) to 3.4 min (72 atoms, 44 k-points, cell with vacuum) on 16 vCPUs (Intel Xeon), summing to 19 min.", "Together these used 9.9 vCPU-hours.", "These runs were for 5 cuts of its faces together."]}}